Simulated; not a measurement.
{"formula": "La2Pt3CuGe4", "space_group": "P-4m2", "property": "plasma frequency and Fermi velocity", "method": {"name": "r²SCAN", "program": "The DFT code and BoltzTraP2 26.3.1", "known_error": "In our tests on 28 metals, its plasma frequencies missed the measured ones by 13% in the median and were mostly too high, most of all in the magnets Fe and FeSn, at 1.7 and 2.6 times the measured."}, "notes": ["BoltzTraP2 interpolated the bands from 276 irreducible k-points. The sums over the Fermi surface are at 300 K, without spin–orbit coupling. The plasma frequency is Drude's, unscreened. All electrons are taken to have one mean free path λ, which isn't calculated. Correlations that make electrons heavier are left out."], "values": {"plasma_frequency_eV": 4.69, "rms_fermi_velocity_1e5_m_per_s": 6.12, "resistivity_times_mean_free_path_1e-16_ohm_m2": 14.1, "lowest_plasma_frequency_eV": 3.28, "highest_plasma_frequency_eV": 5.25, "resistivity_times_mean_free_path_along_best_axis_1e-16_ohm_m2": 11.4, "resistivity_times_mean_free_path_along_worst_axis_1e-16_ohm_m2": 26.8}, "structure": {"cell": {"a": 4.377, "c": 10.036}, "sites": [["La", "2g", 0, 0.5, 0.2489], ["Pt", "1a", 0, 0, 0], ["Pt", "2g", 0, 0.5, 0.6226], ["Cu", "1b", 0.5, 0.5, 0], ["Ge", "1c", 0.5, 0.5, 0.5], ["Ge", "1d", 0, 0, 0.5], ["Ge", "2g", 0, 0.5, 0.8726]], "relaxed_in": "r²SCAN", "starting_structure": "a calculated one from the Alexandria database"}, "ground_state": {"method": "r²SCAN", "program": "dft", "energy_above_hull_meV_per_atom": 0, "magnetic_order": "none"}, "notes_on_the_results": {"notes": ["The plasma frequency is 5.25 eV in the ab plane and 3.28 along c, with a root mean square of 4.69. On their own k-mesh, these sums have 0.43 states per eV and atom at the Fermi level.", "The resistivity times λ is 11.4 × 10⁻¹⁶ Ω m² in the ab plane and 26.8 along c, with a harmonic mean of 14.1."]}, "run_times": {"this_property": ["r²SCAN single point with band energies (10 atoms, 256 k-points, bands at 50 k-points): 30 s on 4 vCPUs (AMD EPYC).", "r²SCAN single point with band energies, 4 runs (10 atoms, 256 k-points): from 14 s (bands at 126 k-points) to 35 s (bands at 320 k-points) on 16 vCPUs (AMD EPYC), summing to 1.8 min.", "BoltzTraP2, band interpolation and Boltzmann transport, 3 runs (10 atoms, 6 bands): from 4 s (50 irreducible k-points) to 6 s (276 irreducible k-points) on 4 vCPUs (AMD EPYC), summing to 15 s.", "Together these used 31 vCPU-minutes."]}}